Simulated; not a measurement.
{"kind": "the pinning of a ferroelectric domain wall by a point defect", "material": "GaN", "phase": "wurtzite (P6₃mc), whose non-polar parent has flat hexagonal layers. That phase is assumed, and needn't be the stable one, nor switch in practice", "condition": "on its own relaxed lattice", "wall": "180° wall on (10-10), the zigzag inversion boundary IDB*", "defect": "Sc in place of Ga paired with O in place of N, with a charge of +1", "site": "at (0.333, 0.667, 0) and (0.333, 0.667, −0.5) of the non-polar parent's cell", "method": "Plane-wave PAW DFT at 0 K, with no applied field and no zero-point energy, in our DFT code, whose builds are named with the runs below. The main method is r²SCAN+rVV10, on whose forces the structures were relaxed. The periodic cell has 216 sites and two walls, and is 25 Å long. Its vectors are held at the clean cell's, midway through a step. The defect repeats every 9.5 Å along the wall, one to 99 Å², and every energy is for that area. A uniform background balances its charge, with no correction. Its images make a charged sheet, whose field can attract a wall that is more polarisable than a domain. One wall was put at 4 places, 2.8 Å apart. At each, the defect began on its own site, wherever the switching had carried that, and its diffusion wasn't searched. Deep in a domain the defect lies 7.3 Å or more from either wall. Each time DFT relaxed it, the learned potential PET-MAD then relaxed 11 shaken copies, and DFT tried the lowest other forms that it found, and those from the wall's other places, if any. A wall's stated distance leaves out any slide or lean of under a fifth of a step. At its lowest place, the host's moves and any empty site count from a clean cell whose wall lies only about there, which can shift them by 0.1 Å or more. A climbing elastic band joins each place to the next. It began on the clean wall's path, and on another too where PET-MAD found a lower one from other orders of the moving rows. The wall was held flat, so that all the rows of atoms in one plane reverse together, and PET-MAD proposed the band's steps. A wall that moves row by row meets lower barriers. The values in r²SCAN, PBEsol, LDA and HSE06 are single points on the main method's structures, stretched to each one's own lattice, which tend to agree better than separate relaxations would. Our DFT code's energies are on a shifted 2×2×1 k-mesh, at a cutoff of 540 eV (510 in HSE06). Its search for lower electronic states was on for each of those points, which were closed shells, without spin.", "numerical_checks": "For 55 cases in AlN, GaN and ZnO, a cell of 1.5 or 2 times the area, with longer columns, changed 54 bindings by 0.012 eV on average (7% of their mean size, and 0.15 eV at most, though some under 0.04 eV rose by half or more), and one by 0.22 eV, or 46% (GaN's N vacancy with a charge of +3, which took another form in the wider cell). But the barrier through the defect, less the clean wall's, fell in 46 of the 47 that have one, on average by about 100% of its mean size, and in nine enough to change its sign. For three defects in PbTiO₃, at 2.25 times the area, those two changes were 27% and 87%. For six at HfO₂'s Pbca wall, at twice the area, they were 7% and 104%, and for a charged vacancy the second changed sign. At another of HfO₂'s (010) walls three bindings fell by 8 to 38%, most for a charged vacancy that had held the wall partway through a step. So barriers, and such bindings, hold only for the cell that is named. Other walls of fluorites, and the niobates, hadn't been compared so. In 16 cases VASP's bindings on the same structures differed by 4% on average. Three times as many shaken copies changed none of 15 defects in AlN, HfO₂ and PbTiO₃ by over 1 meV, but shakes can miss a lower form altogether. Only fluorites can have had such starts, and the method says if they did. ", "series": ["The 180° wall on (10-10), the zigzag inversion boundary IDB*, in GaN, on its own relaxed lattice, with a defect at (0.333, 0.667, 0) and (0.333, 0.667, −0.5) of the non-polar parent's cell, in a supercell of 216 sites, changing the defect"], "lab_check": "No measured barrier or binding energy was found, nor any directly measured wall energy, so those are unchecked. The main method met five of six marks on walls' structure and gap, which were set beforehand. At GaN's (10-10) wall one domain's Ga layers lie 7.5 pm along c from the other's N layers, against a measured 8 ± 1 (7% less), and the wall expands by 4.7 pm, against 0 ± 4, which is the miss (1.7% of the planes' spacing; Labat et al., doi:10.1021/acsnano.5b03857). That plane is lower than (11-20), as is seen. The gap there is unchanged within 0.4%, where luminescence suggests a fall of 0.55% (arXiv:1607.04036). That met its mark only barely, so small changes of a gap shouldn't be trusted. In GaN with 31% Sc, the steps between facing columns are 2% larger for the metals, and 15% smaller for N, than those imaged in a film that its authors modelled at that share (arXiv:2312.08645).", "frame": "The wall lies in the xy plane, with the domain A above it and B below, and a step moves it upwards, so that B grows. From the non-polar parent, A's cations are shifted against its anions towards +x, and B's towards −x, and at a 90° wall both towards +z as well. A row is a line of atoms along x.", "meanings": "The binding energy is how far the lowest of the wall's places lies below the defect deep in the domain that it prefers. It's about zero or negative for a defect that repels the wall. The highest climb is the largest rise from any place to a later one as the wall passes, where steps beyond those calculated are taken to have the clean barrier.", "binding_energy_eV": {"r²SCAN+rVV10": -0.018, "r²SCAN": -0.018, "PBEsol": -0.017, "LDA": -0.017, "HSE06": -0.018}, "energy_deep_in_B_less_that_deep_in_A_eV": {"r²SCAN+rVV10": -0.305, "r²SCAN": -0.3, "PBEsol": -0.29, "LDA": -0.308, "HSE06": -0.298}, "clean_wall's_barrier_eV": {"r²SCAN+rVV10": 3.439, "r²SCAN": 3.418, "PBEsol": 3.305, "LDA": 3.459, "HSE06": 3.425}, "barrier_of_the_step_through_the_defect_upwards_and_downwards_eV": {"r²SCAN+rVV10": [3.37, 3.294], "r²SCAN": [3.361, 3.289], "PBEsol": [3.209, 3.133], "LDA": [3.357, 3.27], "HSE06": [3.383, 3.307]}, "highest_climb_to_pass_the_defect_upwards_and_downwards_eV": {"r²SCAN+rVV10": [3.491, 3.746], "r²SCAN": [3.47, 3.719], "PBEsol": [3.347, 3.595], "LDA": [3.507, 3.767], "HSE06": [3.473, 3.723]}, "agreement": "Every method puts the defect's binding energy to the wall within 0.02 of zero. The methods agree on the sign of the barrier of the step through the defect, as the mean of its two directions, less the clean wall's, and span 45% of the largest value. The methods agree on the sign of the highest climb to pass the defect, in the harder direction, less the clean wall's barrier, and span 6% of the largest value.", "as_the_wall_passes": {"states": ["defect deep in A", "wall 3.7 Å below the pair's middle", "top of band 1", "wall 0.9 Å below the pair's middle", "top of band 2", "wall 1.8 Å above the pair's middle", "top of band 3", "wall 4.6 Å above the pair's middle", "defect deep in B"], "energies_eV": {"r²SCAN+rVV10": [0.0, -0.05, 3.441, -0.263, 3.107, -0.187, 3.127, -0.288, -0.305], "r²SCAN": [0.0, -0.051, 3.419, -0.255, 3.106, -0.182, 3.112, -0.282, -0.3], "PBEsol": [0.0, -0.046, 3.301, -0.262, 2.947, -0.186, 3.008, -0.273, -0.29], "LDA": [0.0, -0.047, 3.459, -0.284, 3.073, -0.197, 3.144, -0.291, -0.308], "HSE06": [0.0, -0.049, 3.423, -0.255, 3.128, -0.179, 3.124, -0.279, -0.298]}}, "in_r²SCAN+rVV10": {"clean_wall_energy_mJ_per_m2": 343, "single_domain": {"lattice_Å": {"a": 3.177, "c": 5.174}, "change_of_polarisation_as_the_wall_passes_by_Berry_phases_µC_per_cm2": 268.4}, "deep_in_A": {"Sc in place of Ga": {"distances_to_the_nearest_counter_ions_Å": [2.05, 2.05, 2.05, 2.06, 3.22], "Bader_charge": 1.9}, "O in place of N": {"distances_to_the_nearest_counter_ions_Å": [2.04, 2.04, 2.05, 2.05, 3.22], "Bader_charge": -1.35}, "from_the_first_part_to_the_second_Å": [-3.22, 0.0, 0.0], "furthest_move_of_a_host_atom": "N, by 0.13 Å"}, "deep_in_B": {"Sc in place of Ga": {"distances_to_the_nearest_counter_ions_Å": [2.03, 2.03, 2.04, 2.08, 3.18], "Bader_charge": 1.92}, "O in place of N": {"distances_to_the_nearest_counter_ions_Å": [2.01, 2.01, 2.02, 2.08, 3.13], "Bader_charge": -1.37}, "from_the_first_part_to_the_second_Å": [-2.08, 0.0, 0.0], "furthest_move_of_a_host_atom": "Ga, by 0.13 Å"}, "at_the_lowest_of_the_wall's_places": {"Sc in place of Ga": {"distances_to_the_nearest_counter_ions_Å": [2.03, 2.03, 2.04, 2.08, 3.18], "Bader_charge": 1.92}, "O in place of N": {"distances_to_the_nearest_counter_ions_Å": [2.01, 2.01, 2.02, 2.08, 3.13], "Bader_charge": -1.37}, "from_the_first_part_to_the_second_Å": [-2.08, 0.0, 0.0], "furthest_move_of_a_host_atom": "Ga, by 0.13 Å"}}, "from_the_last_filled_level_to_the_first_empty_one_on_the_k-mesh_deep_in_A_deep_in_B_and_at_the_lowest_place_eV": {"about": "The charged sheet bends the bands across this cell, which can narrow these by 1 eV or more, and in a squat cell its images can widen them. So they're neither the crystal's gap nor a lone defect's level.", "r²SCAN+rVV10": [3.04, 3.09, 3.07], "HSE06": [3.86, 3.9, 3.89], "with_the_walls_and_no_defect": {"r²SCAN+rVV10": 3.28, "HSE06": 4.11}}, "structure_in_r²SCAN+rVV10": {"about": "The atoms within 3.9 Å of the first-named part of the defect at the lowest of the wall's places, in Å from it.", "atoms": ["Sc 0.000 0.000 0.000", "N 0.651 1.662 0.968", "N 0.650 -1.662 0.969", "N 0.649 0.000 -1.930", "O -2.084 0.001 -0.002", "N 3.181 0.000 -0.002", "Ga 2.588 -1.611 0.928", "Ga 2.589 1.612 0.928", "Ga 2.590 0.000 -1.870", "Ga 0.005 -3.198 0.003", "Ga 0.005 3.198 0.003", "Ga 0.004 -1.602 -2.795", "Ga 0.004 1.602 -2.795", "Ga 0.007 1.607 2.801", "Ga 0.007 -1.607 2.802", "Ga -2.663 -1.668 0.958", "Ga -2.663 1.670 0.959", "Ga -2.660 0.000 -1.941", "N 0.618 0.000 3.652", "N -1.943 -1.580 2.733", "N -1.943 1.580 2.733", "N -1.956 -3.164 -0.009", "N -1.956 3.165 -0.009", "N 0.625 -3.176 -1.837", "N 0.624 3.176 -1.837", "N -1.955 -1.586 -2.743", "N -1.955 1.586 -2.743"]}, "run_times": ["r²SCAN+rVV10 relaxation of the unit cell in our DFT code, with starts or steps proposed by the learned potential PET-MAD, and its Berry phases (4 atoms): 25 s on 8 vCPUs (AMD EPYC).", "r²SCAN+rVV10 relaxations and elastic bands of a clean wall in our DFT code, with starts or steps proposed by the learned potential PET-MAD (36 atoms): 317 s on 8 vCPUs (AMD EPYC).", "r²SCAN+rVV10 single points in our DFT code, with a search for lower electronic states (36 atoms): 57 s on 8 vCPUs (AMD EPYC).", "r²SCAN+rVV10 relaxations and elastic bands of the clean wall in the defect's cell, in our DFT code, with starts or steps proposed by the learned potential PET-MAD (216 atoms): 1,372 s on 32 vCPUs (AMD EPYC).", "r²SCAN+rVV10 relaxations of the defect with the wall at one place, in our DFT code, with starts or steps proposed by the learned potential PET-MAD, 6 runs (216 atoms): 137 to 167 s each on 16 vCPUs (AMD EPYC).", "r²SCAN+rVV10 relaxations in our DFT code, where the defect's forms at the wall's places differed, from each other's: 4 s on 16 vCPUs (AMD EPYC).", "r²SCAN+rVV10 elastic bands of one step of the wall, in our DFT code, with starts or steps proposed by the learned potential PET-MAD, 3 runs (216 atoms): 1,317 to 2,120 s each on 16 vCPUs (AMD EPYC).", "r²SCAN+rVV10 single points in our DFT code, with a search for lower electronic states, 2 runs (216 atoms): 288 to 1,374 s each on 16 vCPUs (AMD EPYC).", "r²SCAN relaxation of the unit cell in our DFT code, with starts or steps proposed by the learned potential PET-MAD, and its Berry phases (4 atoms): 25 s on 8 vCPUs (AMD EPYC).", "r²SCAN single points in our DFT code, with a search for lower electronic states, 2 runs (216 atoms): 179 to 1,385 s each on 16 vCPUs (AMD EPYC).", "PBEsol relaxation of the unit cell in our DFT code, with starts or steps proposed by the learned potential PET-MAD, and its Berry phases (4 atoms): 22 s on 8 vCPUs (AMD EPYC).", "PBEsol single points in our DFT code, with a search for lower electronic states, 2 runs (216 atoms): 154 to 377 s each on 16 vCPUs (AMD EPYC).", "LDA relaxation of the unit cell in our DFT code, with starts or steps proposed by the learned potential PET-MAD, and its Berry phases (4 atoms): 28 s on 8 vCPUs (AMD EPYC).", "LDA single points in our DFT code, with a search for lower electronic states, 2 runs (216 atoms): 149 to 375 s each on 16 vCPUs (AMD EPYC).", "HSE06 relaxation of the unit cell in our DFT code, with starts or steps proposed by the learned potential PET-MAD (4 atoms): 28 s on 8 vCPUs (AMD EPYC).", "HSE06 single points in our DFT code, with a search for lower electronic states, 2 runs (216 atoms): 109 to 209 s each on one H200."]}